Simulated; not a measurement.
{"material": "SrCu2Si2", "structure_type": "space group I4/mmm", "space_group": "I4/mmm (139)", "method": "Plane-wave PAW DFT, on a perfect, fully ordered crystal. r²SCAN, PBEsol and RPBE each relaxed it at 0 K within its space group, and searched its primitive cell for a lower electronic or magnetic state. Each keeps its own lattice. The main method is r²SCAN, whose lattice and moments any further method takes, with no such search. Spin–orbit coupling is left out unless it's named. Each film or square line is a flawless single crystal at 295 K, with the bulk's bands, and with walls that are assumed to scatter every electron diffusely. Grain boundaries, liners, surface states and confinement are left out, so the narrowest widths only show that model's limit. It's solved in the relaxation-time approximation, in which each state takes the transport time of the nearest patch of the Fermi surface in the bulk's full Boltzmann solution for scattering by phonons. A mean is over 192 evenly spread orientations, as for long grains in series.", "lab_check": "This model passed its lab check on elemental metals' films. With diffuse faces the main method differed from 16 measured rises in resistivity of thin single-crystal films, of 6 elemental metals and nearly all from one laboratory, by 39% on average (12 too low), where our limit for passing is 50%, and gave about half of the one magnet's. It differed from 12 less certain values by a factor of 1.5 on average. An earlier study of this model missed a stricter limit on more films. Lines are unchecked. No compound has a firm check.", "conventional_cell_by_method": {"r²SCAN": {"a_A": 4.1745, "c_A": 9.8923}, "PBEsol": {"a_A": 4.1356, "c_A": 9.8301}, "RPBE": {"a_A": 4.2455, "c_A": 10.0396}}, "primitive_cell_in_r²SCAN": {"vectors_A": [[-2.0873, 2.0873, 4.9462], [2.0873, -2.0873, 4.9462], [2.0873, 2.0873, -4.9462]], "fractional_sites": [["Sr", 0.0, 0.0, 0.0], ["Cu", 0.75, 0.25, 0.5], ["Cu", 0.25, 0.75, 0.5], ["Si", 0.3755, 0.3755, 0.0], ["Si", 0.6245, 0.6245, 0.0]]}, "largest_difference_from_a_fuller_solution_on_the_Cartesian_axes_at_5_to_20_nm_percent": {"r²SCAN": 0.9, "PBEsol": 0.7, "RPBE": 1.0, "r²SCAN with spin–orbit coupling": 0.7}, "widths_nm": [2, 3, 4, 5, 7, 10, 15, 20, 30, 50], "mean_resistivity_uohm_cm": {"r²SCAN": {"bulk": 10.2, "film": [36.4, 28.7, 24.5, 21.9, 18.8, 16.3, 14.2, 13.2, 12.1, 11.3], "line": [70.8, 50.9, 40.9, 34.8, 27.7, 22.4, 18.2, 16.1, 14.0, 12.4]}, "PBEsol": {"bulk": 9.76, "film": [35.5, 27.9, 23.8, 21.2, 18.2, 15.7, 13.7, 12.7, 11.6, 10.8], "line": [69.5, 49.9, 40.0, 34.0, 27.0, 21.8, 17.6, 15.6, 13.5, 11.9]}, "RPBE": {"bulk": 10.9, "film": [38.3, 30.2, 25.8, 23.1, 19.8, 17.2, 15.0, 13.9, 12.8, 12.0], "line": [74.2, 53.4, 42.9, 36.5, 29.2, 23.6, 19.2, 17.0, 14.8, 13.1]}, "r²SCAN with spin–orbit coupling": {"bulk": 10.3, "film": [36.5, 28.7, 24.6, 22.0, 18.8, 16.3, 14.3, 13.2, 12.2, 11.4], "line": [70.9, 51.0, 40.9, 34.8, 27.8, 22.4, 18.2, 16.1, 14.1, 12.4]}}, "least_and_most_of_the_orientations_tried_in_r²SCAN_uohm_cm": {"film": {"5 nm": [15.6, 26.3], "10 nm": [11.9, 19.0], "20 nm": [9.77, 15.1]}, "line": {"5 nm": [24.7, 42.6], "10 nm": [16.2, 26.7], "20 nm": [11.8, 18.7]}}, "by_top_face_in_r²SCAN_uohm_cm": {"(001), with the current along [100]": {"film": {"5 nm": 23.9, "10 nm": 18.2, "20 nm": 14.9}, "line": {"5 nm": 42.5, "10 nm": 26.6, "20 nm": 18.6}}, "(001), with the current at right angles to [100]": {"film": {"5 nm": 23.9, "10 nm": 18.2, "20 nm": 14.9}, "line": {"5 nm": 42.5, "10 nm": 26.6, "20 nm": 18.6}}, "(100), with the current along [010]": {"film": {"5 nm": 25.5, "10 nm": 18.7, "20 nm": 15.0}, "line": {"5 nm": 42.5, "10 nm": 26.6, "20 nm": 18.6}}, "(100), with the current at right angles to [010]": {"film": {"5 nm": 15.6, "10 nm": 11.9, "20 nm": 9.77}, "line": {"5 nm": 24.7, "10 nm": 16.2, "20 nm": 11.8}}, "(110), with the current along [1-11]": {"film": {"5 nm": 17.9, "10 nm": 13.4, "20 nm": 11.0}, "line": {"5 nm": 29.0, "10 nm": 18.7, "20 nm": 13.5}}, "(110), with the current at right angles to [1-11]": {"film": {"5 nm": 21.0, "10 nm": 15.8, "20 nm": 13.1}, "line": {"5 nm": 36.5, "10 nm": 23.3, "20 nm": 16.6}}, "(101), with the current along [010]": {"film": {"5 nm": 26.3, "10 nm": 19.0, "20 nm": 15.1}, "line": {"5 nm": 42.6, "10 nm": 26.7, "20 nm": 18.7}}, "(101), with the current at right angles to [010]": {"film": {"5 nm": 17.6, "10 nm": 13.1, "20 nm": 10.6}, "line": {"5 nm": 27.3, "10 nm": 17.7, "20 nm": 12.8}}, "(111), with the current along [1-10]": {"film": {"5 nm": 22.8, "10 nm": 17.2, "20 nm": 14.3}, "line": {"5 nm": 36.0, "10 nm": 23.8, "20 nm": 17.6}}, "(111), with the current at right angles to [1-10]": {"film": {"5 nm": 16.8, "10 nm": 12.6, "20 nm": 10.2}, "line": {"5 nm": 26.9, "10 nm": 17.2, "20 nm": 12.4}}}, "mean_resistivity_of_a_10_nm_line": {"range_across_methods_as_percent_of_their_mean": 8.0, "over_copper's_in_the_same_functional": {"r²SCAN": 2.76, "PBEsol": 2.71, "RPBE": 2.72, "r²SCAN with spin–orbit coupling": 2.76}}, "mean_resistivity_of_a_5_nm_line": {"range_across_methods_as_percent_of_their_mean": 7.2, "over_copper's_in_the_same_functional": {"r²SCAN": 2.4, "PBEsol": 2.37, "RPBE": 2.37, "r²SCAN with spin–orbit coupling": 2.4}}, "run_times": ["r²SCAN relaxation of the crystal, with a search for lower electronic states, in the DFT code (5 atoms): 254 s on 32 vCPUs (AMD EPYC).", "PBEsol relaxation of the crystal, with a search for lower electronic states, in the DFT code (5 atoms): 272 s on 32 vCPUs (AMD EPYC 9755).", "RPBE relaxation of the crystal, with a search for lower electronic states, in the DFT code (5 atoms): 269 s on 32 vCPUs (Intel Xeon).", "r²SCAN phonons and phonon-limited resistivity, in the DFT code (5 atoms): 101 s on one H100.", "PBEsol phonons and phonon-limited resistivity, in the DFT code (5 atoms): 64 s on one H100.", "RPBE phonons and phonon-limited resistivity, in the DFT code (5 atoms): 60 s on one H100.", "r²SCAN with spin–orbit coupling phonons and phonon-limited resistivity, in the DFT code (5 atoms): 23,215 s on 32 vCPUs (Intel Xeon)."]}